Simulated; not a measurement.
{"formula": "CuF", "space_group": "F-43m", "property": "relaxed structure and ground state", "method": {"name": "rev-vdW-DF2", "program": "VASP 6.6.1", "in_general": "The crystal is relaxed with density functional theory in VASP, a plane-wave PAW code, using rev-vdW-DF2, a nonlocal van der Waals functional, with spin. DFT starts from a learned potential's guess (PET-MAD or PET-OMat) where that lies near the starting structure, and from the starting structure too where the guess goes far. A few collinear magnetic orders are tried wherever a moment survives, and the relaxation keeps the starting symmetry unless such an order lowers it. All this is at 0 K, for perfectly ordered crystals, without zero-point energy, spin–orbit coupling or a Hubbard U. VASP gives the energies, forces and stresses, and our own optimiser moves the atoms and the cell, with the stress corrected for the finite cutoff.", "caveats": ["This zinc-blende CuF rests on an early report, and its existence is doubted."]}, "structure": {"cell": {"a": 4.834}, "sites": [["Cu", "4a", 0, 0, 0], ["F", "4c", 0.25, 0.25, 0.25]], "relaxed_in": "rev-vdW-DF2", "starting_structure": "a calculated one from the Materials Project", "before_relaxation": {"space_group": "F-43m", "cell": {"a": 4.847}, "sites": [["Cu", "4a", 0, 0, 0], ["F", "4c", 0.25, 0.25, 0.25]]}}, "values": {"volume_Å3_per_atom": 14.12, "density_g_per_cm3": 4.85, "formation_energy_eV_per_atom": -0.846, "band_gap_eV": 0.0, "magnetic_order": "none"}, "notes_on_the_results": {"notes": ["Relaxed CuF: space group F-43m, 2 atoms in the primitive cell, 14.12 Å³ per atom, 4.85 g/cm³", "Neighbours: Cu has 4 F at 2.09 Å [CuF₄ tetrahedron]. F has 4 Cu at 2.09 Å. The shortest Cu–Cu distance is 3.42 Å.", "Formation energy: −0.846 eV per atom, from fcc Cu (space group Fm-3m) and F₂ molecules.", "Magnetism: no moments. No lower state came from starting with parallel or opposed spins. The first, coarse run had moments, which died in the relaxation.", "Band gap (rev-vdW-DF2): none, so it is a metal. The density of states at the Fermi level, averaged over about 0.1 eV, is 0.79 per eV per atom."]}, "run_times": {"this_calculation": ["The learned potential PET-MAD, first guess at the structure, which DFT may not use (2 atoms): 13 s on 4 vCPUs (Intel Xeon).", "VASP, rev-vdW-DF2 single point, 5 runs (light settings): from 8 s (2 atoms, 8×8×8 k-mesh) to 26 s (4 atoms, 256 k-points, spin-polarised) on 16 vCPUs, summing to 82 s.", "The learned potential PET-OMat, finite-difference Hessian to precondition DFT's relaxation, 3 runs (2 atoms): 9 to 10 s each on 4 vCPUs (Intel Xeon), summing to 28 s.", "VASP, rev-vdW-DF2 relaxation, 3 runs (2 atoms, 3 steps): from 40 s (16×16×16 k-mesh) to 65 s (12×12×12 k-mesh, spin-polarised) on 16 vCPUs (AMD EPYC), summing to 2.5 min.", "VASP, rev-vdW-DF2 single point with band energies (2 atoms, 12×12×12 k-mesh, bands at 132 k-points): 14 s on 16 vCPUs (AMD EPYC).", "Together these used 68 vCPU-minutes."]}}